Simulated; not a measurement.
{"formula": "HfRh", "space_group": "Pm-3m", "property": "relaxed structure and ground state", "method": {"name": "rVV10", "program": "VASP 6.6.1", "in_general": "The crystal is relaxed with density functional theory in VASP, a plane-wave PAW code, using rVV10, a nonlocal van der Waals functional, with spin. DFT starts from a learned potential's guess (PET-MAD or PET-OMat) where that lies near the starting structure, and from the starting structure too where the guess goes far. A few collinear magnetic orders are tried wherever a moment survives, and the relaxation keeps the starting symmetry unless such an order lowers it. All this is at 0 K, for perfectly ordered crystals, without zero-point energy, spin–orbit coupling or a Hubbard U. VASP gives the energies, forces and stresses, and our own optimiser moves the atoms and the cell, with the stress corrected for the finite cutoff."}, "structure": {"cell": {"a": 3.291}, "sites": [["Hf", "1a", 0, 0, 0], ["Rh", "1b", 0.5, 0.5, 0.5]], "relaxed_in": "rVV10", "starting_structure": "a measured one from the Crystallography Open Database", "before_relaxation": {"space_group": "Pm-3m", "cell": {"a": 3.227}, "sites": [["Hf", "1a", 0, 0, 0], ["Rh", "1b", 0.5, 0.5, 0.5]]}}, "values": {"volume_Å3_per_atom": 17.82, "density_g_per_cm3": 13.11, "formation_energy_eV_per_atom": -0.826, "band_gap_eV": 0.0, "magnetic_order": "none"}, "measured": ["Measured at an unlisted temperature: a = 3.227 Å (Zeitschrift für Metallkunde 55, 704, 1964; COD 1522742). The relaxed volume is 6.1% larger."], "notes_on_the_results": {"notes": ["Relaxed HfRh: space group Pm-3m, 2 atoms in the primitive cell, 17.82 Å³ per atom, 13.11 g/cm³", "Neighbours: Hf has 8 Rh at 2.85 Å and 6 Hf at 3.29 Å. Rh has 8 Hf at 2.85 Å and 6 Rh at 3.29 Å.", "Formation energy: −0.826 eV per atom, from hcp Hf (space group P6_3/mmc) and fcc Rh (space group Fm-3m).", "Magnetism: no moments. No lower state came from starting with parallel or opposed spins.", "Band gap (rVV10): none, so it is a metal. The density of states at the Fermi level, averaged over about 0.1 eV, is 0.96 per eV per atom."]}, "run_times": {"this_calculation": ["VASP, rVV10 single point, 7 runs (light settings): from 11 s (2 atoms, 1,024 k-points) to 80 s (4 atoms, 512 k-points, spin-polarised) on 16 vCPUs, summing to 4.2 min.", "The learned potential PET-OMat, finite-difference Hessian to precondition DFT's relaxation, 2 runs (2 atoms): 7 to 8 s each on 4 vCPUs (AMD EPYC).", "VASP, rVV10 relaxation, 2 runs (2 atoms, 3 steps): 31 s (1,372 k-points) and 84 s (3,456 k-points) on 16 vCPUs.", "VASP, rVV10 single point with band energies (2 atoms, 1,372 k-points, bands at 118 k-points): 32 s on 16 vCPUs (AMD EPYC).", "Together these used 1.8 vCPU-hours."]}}